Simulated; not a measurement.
{"material": "amorphous Si₆₂Al₃₈ oxynitride with 27% N", "family": "silicate glasses and oxynitrides", "design": {"base": "Si", "second": "Al", "second_percent": 38, "third": null, "third_percent": 0, "fourth": null, "fourth_percent": 0, "nitrogen": 27}, "nominal_atomic_percent": {"Al": 14.65, "N": 16.59, "O": 44.87, "Si": 23.89}, "method": "One cell of this glass, which learned potentials quenched from the melt and DFT then relaxed. One cell's values scatter about the glass's. Springs kept the hot anions from pairing. So fast a quench leaves more disorder than a real glass has, and the composition may really crystallise or unmix. VASP then calculated the cells in r²SCAN+rVV10 at one k-point, without spin. A cell counts as relaxed if no force is over 0.15 eV/Å. A learned potential proposes how the ions follow a strain or a field, and directions in which it slides are pinned. That can leave one cell's modulus a fifth too high. The moduli are Voigt's averages, an upper bound. Neighbours are counted within 1.32 times the cation's usual distance to its three nearest anions, and their means are over the cations. The mean bond length averages each kind of bond's median. The formation energy is from the elements' crystals and molecules, whose runs had their own cutoff and k-meshes, with no correction. The electrons' responses are plain r²SCAN's. The spectrum is of independent electrons on a finer mesh, with the empty bands raised by HSE06's shift. Tauc's line is fitted where α is 30,000 to 200,000 per cm, and no gap is given where it ends well below the cells' lowest transitions. The index is at 633 nm, from ε∞ in a finite field, with that spectrum's dispersion.", "check_against_measurements": {"summary": "Against measurements on dense films and bulk glasses of oxides and oxynitrides, this method's mean error, and its root-mean-square error in a change, were: density 1% low and 5% (45 cases); Young's modulus 18% low and 21% (29 cases); index 1% high and 3% (34 cases); dielectric constant κ 3% low and 37% (76 cases); Tauc gap 13% low and 23% (31 cases, and 1 with no value). Over amorphous materials of all sorts, they were 1% high and 2% for 50 bond lengths, and 1% high and 13% for 53 coordination numbers. No formation energy or thermal conductivity was compared.", "properties": {"density": {"bar": "met", "least_change_taken_as_resolved": "12%"}, "Young's modulus": {"bar": "missed, with an error in a change of 21% (23% among films), against a bar of 11% and 64% for predicting no change", "least_change_taken_as_resolved": "26%"}, "refractive index": {"bar": "missed, with an error in a change of 4.1% among films, against a bar of 3.5% and 19% for predicting no change", "least_change_taken_as_resolved": "7%"}, "dielectric constant κ": {"bar": "missed, with an error in a change of 37% (45% among films), against a bar of 15% and 90% for predicting no change", "least_change_taken_as_resolved": "45%"}, "Tauc gap": {"bar": "missed, with an error in a change of 23%, against a bar of 9% and 39% for predicting no change", "least_change_taken_as_resolved": "26%"}, "mean bond length": {"bar": "missed, with an error in a change of 2.7% among films, against a bar of 2% and 22% for predicting no change", "least_change_taken_as_resolved": "4%"}, "mean coordination number": {"bar": "missed, with an error in a change of 13% (15% among films), against a bar of 10% and 69% for predicting no change", "least_change_taken_as_resolved": "17%"}}}, "atoms_in_the_cell": {"Al": 15, "N": 17, "O": 45, "Si": 24}, "density_g_per_cm3": 2.888, "youngs_modulus_gpa": 149.177, "mean_coordination": 4.128, "mean_bond_length_angstrom": 1.735, "formation_energy_ev_per_atom": -2.45, "bulk_modulus_gpa": 93.434, "shear_modulus_gpa": 60.45, "failures": [], "structure_from_the_learned_potential": {"cubic_cell_side_angstrom": 10.558, "positions_angstrom": {"Al": [[5.481, 8.533, 0.338], [1.192, 9.958, 2.083], [2.634, 8.878, 7.376], [10.232, 5.895, 5.579], [9.747, 8.286, 7.114], [9.226, 1.081, 1.326], [8.351, 8.748, 10.439], [4.863, 9.374, 5.402], [7.683, 0.143, 6.809], [0.206, 2.917, 5.359], [8.315, 3.169, 7.629], [0.953, 1.665, 10.195], [2.776, 4.466, 4.971], [1.298, 4.343, 0.872], [3.251, 1.642, 6.345]], "N": [[2.834, 1.102, 10.458], [6.13, 9.545, 7.069], [9.525, 2.269, 10.484], [3.632, 9.372, 8.93], [7.322, 3.662, 1.048], [3.203, 2.533, 8.009], [6.75, 3.427, 4.092], [4.306, 9.75, 1.116], [1.258, 1.21, 5.969], [0.15, 0.846, 8.682], [5.363, 6.855, 7.804], [2.45, 0.192, 3.173], [4.312, 7.621, 5.283], [4.603, 2.91, 0.046], [4.502, 7.08, 10.51], [10.04, 4.781, 0.813], [3.649, 10.264, 6.532]], "O": [[6.09, 5.751, 5.514], [3.603, 7.424, 2.413], [9.606, 2.932, 6.571], [9.77, 8.093, 0.809], [0.366, 0.657, 1.188], [0.931, 4.623, 5.184], [0.17, 9.131, 3.139], [5.222, 0.945, 8.748], [9.012, 4.081, 3.093], [0.949, 9.279, 7.187], [1.553, 3.405, 9.899], [9.746, 8.633, 9.054], [7.349, 1.058, 5.421], [10.151, 7.71, 5.294], [8.531, 10.546, 10.502], [4.845, 5.022, 1.517], [0.368, 2.125, 3.767], [2.452, 7.161, 7.348], [6.796, 8.494, 9.456], [3.653, 5.412, 3.834], [4.927, 1.907, 5.824], [10.408, 6.557, 7.285], [7.991, 6.22, 1.92], [2.26, 5.724, 1.05], [1.086, 6.923, 9.548], [8.042, 7.763, 7.198], [1.622, 9.135, 0.34], [4.461, 1.604, 2.339], [7.034, 8.519, 1.269], [2.227, 3.077, 1.761], [10.241, 6.418, 3.203], [8.465, 4.159, 9.025], [3.501, 5.111, 9.083], [8.273, 8.254, 3.559], [6.01, 5.003, 9.674], [8.168, 1.58, 2.559], [5.911, 7.039, 3.221], [8.0, 1.372, 8.19], [5.083, 9.986, 3.802], [9.359, 10.13, 6.693], [6.936, 3.489, 6.527], [3.726, 5.005, 6.365], [2.769, 2.638, 4.76], [8.635, 5.277, 5.404], [1.369, 4.744, 7.816]], "Si": [[4.741, 6.27, 6.291], [8.813, 3.827, 0.007], [7.726, 3.133, 2.697], [1.729, 1.383, 4.205], [0.315, 8.166, 10.196], [4.128, 0.019, 2.659], [3.138, 9.913, 10.455], [7.194, 4.645, 5.278], [5.76, 4.145, 0.478], [6.362, 2.302, 5.349], [4.059, 1.921, 9.342], [3.74, 6.26, 1.24], [2.496, 3.932, 8.612], [9.152, 1.054, 9.335], [0.331, 0.259, 7.079], [4.353, 6.872, 3.744], [4.832, 6.044, 9.225], [9.369, 5.418, 2.226], [3.501, 2.273, 1.213], [7.261, 7.506, 2.554], [9.859, 7.96, 3.72], [1.27, 6.34, 8.034], [6.631, 8.034, 7.842], [4.718, 10.214, 7.893]]}}, "structure_relaxed_by_dft": {"cubic_cell_side_angstrom": 10.541, "positions_angstrom": {"Al": [[5.49, 8.517, 0.346], [1.196, 9.939, 2.073], [2.63, 8.863, 7.353], [10.222, 5.884, 5.561], [9.742, 8.273, 7.107], [9.216, 1.071, 1.331], [8.347, 8.727, 10.419], [4.854, 9.362, 5.393], [7.667, 0.147, 6.792], [0.199, 2.902, 5.33], [8.304, 3.17, 7.608], [0.952, 1.663, 10.188], [2.774, 4.448, 4.955], [1.29, 4.336, 0.875], [3.239, 1.636, 6.333]], "N": [[2.836, 1.098, 10.45], [6.122, 9.535, 7.054], [9.51, 2.267, 10.474], [3.618, 9.366, 8.91], [7.313, 3.667, 1.047], [3.195, 2.522, 8.001], [6.732, 3.433, 4.081], [4.315, 9.731, 1.117], [1.26, 1.206, 5.954], [0.157, 0.853, 8.664], [5.346, 6.852, 7.791], [2.459, 0.184, 3.162], [4.286, 7.615, 5.278], [4.602, 2.905, 0.054], [4.487, 7.079, 10.496], [10.021, 4.794, 0.807], [3.64, 10.252, 6.515]], "O": [[6.069, 5.752, 5.503], [3.56, 7.425, 2.418], [9.579, 2.913, 6.536], [9.756, 8.06, 0.815], [0.379, 0.66, 1.185], [0.931, 4.606, 5.16], [0.17, 9.119, 3.13], [5.222, 0.949, 8.734], [9.017, 4.054, 3.087], [0.942, 9.259, 7.173], [1.547, 3.398, 9.89], [9.738, 8.607, 9.04], [7.338, 1.062, 5.403], [10.146, 7.706, 5.297], [8.525, 10.522, 10.482], [4.831, 5.023, 1.515], [0.356, 2.092, 3.745], [2.453, 7.143, 7.328], [6.787, 8.475, 9.442], [3.652, 5.403, 3.828], [4.913, 1.914, 5.818], [10.391, 6.537, 7.271], [7.968, 6.199, 1.96], [2.244, 5.721, 1.05], [1.099, 6.899, 9.533], [8.037, 7.748, 7.182], [1.625, 9.113, 0.351], [4.465, 1.607, 2.345], [7.043, 8.504, 1.268], [2.217, 3.073, 1.768], [10.228, 6.404, 3.218], [8.457, 4.16, 9.005], [3.492, 5.105, 9.072], [8.258, 8.242, 3.577], [6.004, 5.001, 9.657], [8.14, 1.565, 2.552], [5.879, 7.061, 3.207], [7.989, 1.376, 8.174], [5.097, 9.976, 3.8], [9.341, 10.116, 6.684], [6.921, 3.492, 6.517], [3.714, 4.985, 6.356], [2.766, 2.633, 4.736], [8.618, 5.285, 5.38], [1.359, 4.722, 7.799]], "Si": [[4.716, 6.264, 6.283], [8.803, 3.829, 0.006], [7.712, 3.122, 2.692], [1.73, 1.367, 4.187], [0.324, 8.136, 10.187], [4.138, 0.017, 2.654], [3.145, 9.889, 10.441], [7.176, 4.651, 5.265], [5.753, 4.143, 0.481], [6.346, 2.306, 5.335], [4.056, 1.92, 9.332], [3.722, 6.262, 1.241], [2.491, 3.922, 8.601], [9.144, 1.053, 9.32], [0.332, 0.261, 7.065], [4.327, 6.875, 3.741], [4.822, 6.042, 9.213], [9.358, 5.403, 2.232], [3.498, 2.273, 1.222], [7.246, 7.504, 2.562], [9.848, 7.952, 3.726], [1.272, 6.319, 8.016], [6.621, 8.021, 7.822], [4.709, 10.204, 7.877]]}}, "run_times": ["melt and quench on the learned potential PET-MAD-S 1.6 (with VASP's single points, to correct its pressure), 6 runs (99 to 101 atoms): 5,071 to 5,469 s each on 4 vCPUs (AMD EPYC, Intel Xeon).", "r²SCAN+rVV10 relaxation in VASP, 6 runs (99 to 101 atoms): 290 to 566 s each on 16 vCPUs (AMD EPYC).", "r²SCAN response to a field in VASP, 4 runs (99 to 101 atoms): 970 to 1,544 s each on 16 vCPUs (AMD EPYC, Intel Xeon).", "r²SCAN+rVV10 force constants in VASP, 4 runs (99 to 101 atoms): 464 to 841 s each on 16 vCPUs (AMD EPYC).", "r²SCAN+rVV10 elastic constants in VASP, 6 runs (99 to 101 atoms): 558 to 1,442 s each on 16 vCPUs (AMD EPYC, Intel Xeon).", "HSE06 levels in VASP, 4 runs (99 to 101 atoms): 68 to 150 s each on 16 vCPUs (AMD EPYC, Intel Xeon).", "r²SCAN optical spectrum in VASP, 4 runs (99 to 101 atoms): 227 to 716 s each on 16 vCPUs (AMD EPYC, Intel Xeon)."]}